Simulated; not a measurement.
{"formula": "La6As2SeS3", "space_group": "C2/m", "property": "band gap", "method": {"name": "HSE06, without phonons or spin–orbit coupling", "program": "dft", "known_error": "In our tests HSE06 closed several narrow gaps, of up to 0.3 eV, and an optical one of 0.75 eV. A zero can also be false where the real crystal has a lower symmetry."}, "notes": ["The calculation keeps the crystal's symmetry, so it could miss a gap that needs orbitals or charges to order, or atoms to pair."], "structure": {"cell": {"a": 18.486, "b": 4.258, "c": 8.477, "beta": 103.01}, "sites": [["La", "4i", 0.1663, 0, 0.585], ["La", "4i", 0.1697, 0, 0.0827], ["La", "4i", 0.4991, 0, 0.2587], ["As", "4i", 0.3343, 0, 0.6686], ["Se", "2a", 0, 0, 0], ["S", "2c", 0, 0, 0.5], ["S", "4i", 0.3338, 0, 0.1661]], "relaxed_in": "r²SCAN+rVV10", "starting_structure": "a calculated one from the Alexandria database"}, "values": {"band_gap_eV": 0.0}, "ground_state": {"method": "r²SCAN+rVV10", "program": "dft", "energy_above_hull_meV_per_atom": 7, "band_gap_eV": 0.0, "magnetic_order": "none"}, "run_times": {"this_property": ["HSE06 single point with band energies (12 atoms, 64 k-points, bands at 13 k-points): 55 s on 16 vCPUs (AMD EPYC)."]}}